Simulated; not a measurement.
{"formula": "MnN", "space_group": "P6_3/mmc", "property": "magnetocrystalline anisotropy and orbital moments", "method": {"name": "r²SCAN with spin–orbit coupling, in the projected form, by second variation, summed by tetrahedra, without the spins' canting", "program": "dft", "known_error": "On 20 ferromagnetic metals in our tests, given their measured structures and orders, it had the measured easy direction for 16 and the anisotropy constant within a factor of two for 10, but another order can reverse its sign. r²SCAN has no unique form for spins that can tilt. On 60 random magnets with small cells, in the DFT code but with smearing, older PAW data and coarser k-meshes, the spin–orbit part in its multicollinear form, which we trust less, differed from the projected form's by a median of 21%, and had the other sign for 6."}, "notes": ["The anisotropy is for 0 K, and includes the dipolar energy. We haven't tested the orbital moments against measurements.", "The remaining notes are on the crystal's structure and ground state.", "r²SCAN can give a metal moments that are too large, or that the real one lacks, and can choose the wrong order.", "r²SCAN's large moments on Mn made several metals' volumes over 5% too large in our tests."], "caution": "The crystal's structure or ground state is in some doubt; see the notes after the results.", "values": {"anisotropy_constant_MJ_per_m3": 0.37, "anisotropy_energy_meV_per_magnetic_atom": 0.043, "easy_axis": "a", "hard_axis": "c", "direction_is_clear_of_the_k_point_error": true, "orbital_moments_μB": {"spins along a": {"Mn": -0.005}, "spins along [120]": {"Mn": -0.004}}}, "structure": {"cell": {"a": 2.899, "c": 5.076}, "sites": [["Mn", "2a", 0, 0, 0], ["N", "2c", "1/3", "2/3", 0.25]], "relaxed_in": "r²SCAN", "starting_structure": "a guess, made by putting other elements into a known structure and scaling its cell"}, "ground_state": {"method": "r²SCAN", "program": "dft", "energy_above_hull_meV_per_atom": 126, "magnetic_order": "antiferromagnetic"}, "notes_on_the_results": {"notes": ["In the calculated order, spins are opposed in all of the Mn–Mn pairs at 2.54 Å and in 2/3 at 2.90 Å. The real crystal's pattern can be another.", "Spin–orbit coupling is added to the collinear state by second variation. In r²SCAN the spin moments within atomic spheres are Mn ±3.19 μB.", "The easiest direction is a. Spins along [120] cost 0.043 meV per magnetic atom more, and along c, the hardest, 0.151. The barrier between the first two is K = 0.372 MJ/m³, to within about 0.007 from the k-points and how they are summed. The order has less symmetry than the crystal, and this is for the domain whose spins are reversed by the shortest step along [110] and kept by that along a.", "In meV per magnetic atom, the energy along [120] less that along a is made of +0.079 from spin–orbit coupling in second variation with smearing, +0.002 from removing the smearing and −0.038 from the dipolar fields between the atoms (without a sample's shape). Half the change in each element's spin–orbit energy is Mn +0.079, N +0.000. That splits what two elements cause together equally between them, and would add up to the first part if second order were exact.", "Orbital moments are means over a site's atoms, projected on orthogonalised (Löwdin) atomic orbitals, in second variation, and positive where parallel to the atom's spin.", "The dipolar part is summed over the spin density of the run without spin–orbit coupling. It leaves out each atom's field on itself, taking an atom to be all the points that lie nearest to it. With touching spheres as the atoms, it would be −0.037 meV per magnetic atom, in place of −0.038.", "In its projected form, r²SCAN sees the spin density only along the direction that is being tested, so a tilt of the spins away from that direction has no exchange field. Symmetry lets the spins cant when they lie along some of these directions. The projected form leaves out the energy of that canting, which can exceed the whole anisotropy, and reverse its sign.", "The finest k-mesh has 2,048 points. The directions' energies are summed on it by tetrahedra, which have no smearing but converge more slowly with the k-mesh. The density, the spin and orbital moments and the elements' shares have a Gaussian smearing of 0.1 eV. The PAW data and the cutoff, of 561 eV, are the defaults of the DFT code.", "The remaining notes are on the crystal's structure and ground state.", "The crystal lies 126 meV per atom above another structure of this formula, one from the Materials Project in space group Fm-3m.", "A non-collinear magnetic order, of which none was calculated, is likely to be lower.", "In its magnetic order, a distortion shifts atoms by up to 0.05 Å, which is averaged out in the structure that is given."]}, "run_times": {"this_property": ["r²SCAN single point (16 atoms, 256 k-points, spin-polarised): 30 s on 4 vCPUs (Intel Xeon).", "NumPy and SciPy, dipolar sum over the spin density: 8 s on 4 vCPUs (Intel Xeon).", "r²SCAN single point with force-theorem magnetic anisotropy, continued from the converged state (16 atoms, 256 k-points, 2,048-point k-mesh for the non-self-consistent bands, spin-polarised): 7.7 min on 4 vCPUs (Intel Xeon).", "Together these used 33 vCPU-minutes."]}}